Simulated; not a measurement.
{"formula": "Bi2TeO6", "space_group": "P2_1/c", "property": "Seebeck coefficient against doping and temperature", "of": {"carriers": "electrons"}, "method": {"name": "Boltzmann equation at a constant relaxation time, on HSE06's bands with spin–orbit coupling, as our own script fitted them to its levels and r²SCAN's", "program": "The DFT code and BoltzTraP2 26.3.1", "known_error": "In our only tests with gaps over 1 eV in r²SCAN, on three oxides and TiCoSb, whose gaps reach 2.2 eV, it fell short of all 14 measured coefficients, typically by a third."}, "notes": ["BoltzTraP2 interpolated the bands from 346 k-points that symmetry leaves distinct, and misses further points near the edges by about 2 meV.", "Each mass is that of one parabolic band with as many electrons and the same conductivity or Seebeck coefficient.", "The values without an axis are for grains of all orientations side by side. In so low a symmetry the axes are the conductivity's principal ones, which are found anew at each doping and temperature.", "While one sign of carrier conducts, the coefficient depends on how the relaxation time changes with energy, and not on its length. The second set of values has scattering in proportion to the density of states, which in doped crystals missed measurements by more, nearly always falling short, and sometimes had the wrong sign.", "The highest power factor is sought among the dopings of 10¹⁷ to 10²¹ per cm³ that give the coefficient the carriers' own sign, and leave the Fermi level within 0.5 eV of the gap.", "Doping only moves the Fermi level in the static crystal's bands, which is crude at 10²¹ per cm³. Phonon drag and polarons are left out, and whether the crystal can be so doped or so heated isn't calculated.", "The remaining notes are on the crystal's structure and ground state.", "With spin–orbit coupling a gap in r²SCAN is usually too narrow, so it needn't be nearer the real one than the gap without."], "caution": "The crystal's structure or ground state is in some doubt; see the notes after the results.", "structure": {"cell": {"a": 5.453, "b": 6.813, "c": 9.426, "beta": 123.48}, "sites": [["Bi", "4e", 0.2901, 0.1055, 0.7693], ["Te", "2a", 0, 0, 0], ["O", "4e", 0.1354, 0.0913, 0.2248], ["O", "4e", 0.2648, 0.7799, 0.0977], ["O", "4e", 0.3117, 0.1455, 0.0067]], "relaxed_in": "r²SCAN", "starting_structure": "a calculated one from the Open Quantum Materials Database"}, "values": {"net_doping_per_cm3": [1e+18, 1e+19, 1e+20, 1e+21], "seebeck_coefficient_microvolt_per_K": {"300 K": [-692, -494, -298, -116], "600 K": [-755, -557, -358, -161], "900 K": [-781, -582, -384, -183]}, "seebeck_coefficient_with_scattering_by_density_of_states_microvolt_per_K": {"300 K": [-640, -442, -249, -94], "600 K": [-739, -541, -345, -162], "900 K": [-783, -585, -387, -194]}, "seebeck_coefficient_by_axis_microvolt_per_K": {"best conducting": {"300 K": [-698, -500, -304, -118], "600 K": [-752, -554, -355, -155], "900 K": [-772, -574, -375, -172]}, "second": {"300 K": [-682, -484, -288, -108], "600 K": [-753, -555, -357, -164], "900 K": [-783, -584, -386, -187]}, "third": {"300 K": [-674, -477, -284, -132], "600 K": [-788, -590, -394, -209], "900 K": [-842, -643, -446, -252]}}, "conductivity_over_relaxation_time_1e18_per_ohm_m_s": {"300 K": [0.013, 0.13, 1.3, 11], "600 K": [0.011, 0.11, 1.0, 9.5], "900 K": [0.0089, 0.089, 0.88, 8.1]}, "conductivity_over_relaxation_time_by_axis_1e18_per_ohm_m_s": {"best conducting": {"300 K": [0.026, 0.26, 2.6, 24], "600 K": [0.021, 0.21, 2.1, 19], "900 K": [0.017, 0.17, 1.7, 16]}, "second": {"300 K": [0.011, 0.11, 1.1, 8.8], "600 K": [0.0084, 0.084, 0.83, 7.4], "900 K": [0.0071, 0.071, 0.7, 6.5]}, "third": {"300 K": [0.0026, 0.026, 0.24, 1.9], "600 K": [0.0021, 0.021, 0.21, 2.0], "900 K": [0.0022, 0.022, 0.22, 2.3]}}, "fermi_level_above_the_conduction_band_bottom_eV": {"300 K": [-0.15, -0.09, -0.03, 0.06], "600 K": [-0.35, -0.23, -0.11, 0.03], "900 K": [-0.57, -0.39, -0.21, -0.01]}, "conductivity_mass_in_electron_masses": {"300 K": [2.1, 2.1, 2.1, 2.5], "600 K": [2.7, 2.7, 2.7, 3.0], "900 K": [3.2, 3.2, 3.2, 3.5]}, "seebeck_mass_in_electron_masses": {"300 K": [4.7, 4.7, 4.7, 4.3], "600 K": [3.8, 3.8, 3.8, 3.4], "900 K": [3.1, 3.1, 3.1, 2.8]}, "highest_power_factor_over_relaxation_time_1e10_W_per_m_K2_s": {"300 K": 17, "600 K": 25, "900 K": 27}, "doping_at_that_power_factor_per_cm3": {"300 K": 5e+20, "600 K": 7e+20, "900 K": 9e+20}, "seebeck_coefficient_at_that_power_factor_microvolt_per_K": {"300 K": -165, "600 K": -187, "900 K": -193}, "gap_of_these_bands_eV": 4.46}, "ground_state": {"method": "r²SCAN", "program": "dft", "energy_above_hull_meV_per_atom": 27, "magnetic_order": "none"}, "notes_on_the_results": {"notes": ["The bands are r²SCAN's, corrected by a fit to HSE06's own levels at 60 k-points. Near the edges the fit misses a point that is left out of it by about 20 meV, on average.", "The bands have a gap of 4.46 eV, against a gap of 3.69 eV in r²SCAN with spin–orbit coupling.", "Within 0.3 eV of their bottom, the conduction bands have minima at a point near k = (0.21, 0.33, −0.15) (2 valleys) and at the zone-boundary point k = (0.5, 0, 0) (one valley, 0.05 eV higher). Here k is in the reciprocal axes of the conventional cell. Near the valence band's top the fit misses one of HSE06's own levels by 49 meV. Valleys with a barrier of under 15 meV between them count as one.", "The remaining notes are on the crystal's structure and ground state.", "The crystal's relaxation moved far from the starting structure.", "The crystal lies 27 meV per atom above another structure of this formula, one from our own calculations in space group P2_1/c too but with its atoms arranged differently.", "Another structure of this formula, one from the Materials Project in space group Cmce, lies 19 meV per atom below the crystal.", "Without spin–orbit coupling, a wide gap in r²SCAN of an oxide of Bi is typically within about 10% of the measured edge of absorption."]}, "run_times": {"this_property": ["r²SCAN+SOC single point with band energies, 7 runs (18 atoms, 36 k-points): from 14 s (bands at 6 k-points) to 53 s (bands at 84 k-points) on 16 vCPUs (AMD EPYC), summing to 4.6 min.", "Gaussian-process model of a hybrid's correction to the bands, 5 runs: 2 to 5 s each on 4 vCPUs (AMD EPYC), summing to 17 s.", "HSE06+SOC single point with band energies, 4 runs (18 atoms, 12 k-points, light settings): from 2.1 min (bands at 18 k-points) to 2.8 min (bands at 12 k-points) on 16 vCPUs (AMD EPYC), summing to 9.4 min.", "BoltzTraP2, band interpolation and Boltzmann transport (18 atoms, 13 bands, 346 irreducible k-points): 6 s on 4 vCPUs (AMD EPYC).", "BoltzTraP2, band interpolation and search for valleys (18 atoms, 13 bands, 346 irreducible k-points): 3 s on 4 vCPUs (AMD EPYC).", "Together these used 3.8 vCPU-hours."]}}